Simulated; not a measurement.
{"formula": "Ti2Ni2Cu", "space_group": "P4/mbm", "property": "relaxed structure and formation energy", "method": {"name": "r²SCAN", "program": "our DFT code", "known_error": "On alloys and other crystals with few anions or none in our tests, it missed measured formation enthalpies by 0.05 eV per atom and volumes by 1.5% on average. Its competing phases and elements may have used any of our builds. Put on one zero, their energies agreed within 0.13 meV per atom in nine of ten, but about one magnetic run in fifty ended in another state."}, "notes": ["A learned potential took the relaxation's first steps, and DFT finished it. No distortion of lower symmetry was looked for, except any that an order of spins or orbitals brings, so the crystal may be unstable against one.", "The hull is built from a list of measured and predicted phases of these elements, in the same method. Most of those were relaxed by a learned potential and then loosely by DFT, which in a few left the potential's cell as it was.", "In our tests the cohesive energies of 22 transition metals missed by 0.4 eV per atom on average, and a compound carries its elements' errors in proportion.", "The states at the Fermi level are averaged over about 0.1 eV.", "The formation energy is relative to ω-Ti (lower in r²SCAN than its usual form), ferromagnetic fcc Ni and fcc Cu.", "Our list of phases has no other structure of this formula, so none was compared."], "structure": {"cell": {"a": 6.677, "c": 2.975}, "sites": [["Ti", "4g", 0.1717, 0.6717, 0], ["Ni", "4h", 0.3706, 0.8706, 0.5], ["Cu", "2b", 0, 0, 0.5]], "relaxed_in": "r²SCAN", "before_relaxation": {"source": "a calculated one from the Alexandria database", "space_group": "P4/mbm", "cell": {"a": 6.755, "c": 2.984}, "sites": [["Ti", "4g", 0.172, 0.672, 0], ["Ni", "4h", 0.3713, 0.8713, 0.5], ["Cu", "2b", 0, 0, 0.5]]}}, "values": {"formation_energy_eV_per_atom": -0.285, "energy_above_hull_meV_per_atom": 61, "cohesive_energy_eV_per_atom": 4.8, "band_gap_eV": 0.0, "states_at_fermi_level_per_eV_per_atom": 0.8, "unenhanced_sommerfeld_coefficient_mJ_per_K2_per_mol_of_atoms": 1.9, "density_g_per_cm3": 6.93, "volume_Å3_per_atom": 13.26, "magnetic_order": "none", "dimensions_of_bonding": 3, "is_polar": false, "nearest_neighbours_Å": {"Ti–Ni": 2.4, "Ni–Cu": 2.62}, "neighbours": {"Ti": "6 Ni (2 at 2.40 and 4 at 2.52 Å), 4 Cu at 2.89 Å and 2 Ti at 2.97 Å", "Ni": "6 Ti (2 at 2.40 and 4 at 2.52 Å), 1 Ni at 2.44 Å and 2 Cu at 2.62 Å", "Cu": "4 Ni at 2.62 Å, 8 Ti at 2.89 Å and 2 Cu at 2.97 Å"}, "lowest_mixture_of_other_formulas": [{"formula": "TiNiCu", "space_group": "I4mm", "share_of_atoms": 0.6, "formation_energy_eV_per_atom": -0.309, "structure_is_from": "the Materials Project"}, {"formula": "TiNi", "space_group": "Cmcm", "share_of_atoms": 0.4, "formation_energy_eV_per_atom": -0.4, "structure_is_from": "the Materials Project"}], "energy_above_that_mixture_meV_per_atom": 61}, "repeats": [{"of": "relaxation and ground state", "report": ["VASP relaxed Ti₂Ni₂Cu again in r²SCAN, from our DFT code's structure but with its own starting spins, with VASP's own PAW files and energies of the elements. Our DFT code's values are in brackets.", "It has space group P4/mbm, with a = 6.685 Å (6.677 Å), c = 2.964 Å (2.975 Å), and no atom shifted by more than 0.003 Å within the cell.", "Formation energy: −0.286 eV per atom (−0.285).", "Volume: 13.25 Å³ per atom (13.26).", "Gap: 0.00 eV (0.00)."], "run_times": {"this_calculation": ["The learned potential PET-OMat, finite-difference Hessian to precondition DFT's relaxation, 2 runs (10 atoms): 9 to 13 s each on 4 vCPUs (AMD EPYC)."]}}], "notes_on_the_results": {"notes": ["No lower state came from starting with parallel or opposed spins."]}, "run_times": {"relaxation_and_ground_state": ["The learned potential PET-OMat, first guess at the structure, which DFT may not use (10 atoms): 7 s on 4 vCPUs (AMD EPYC).", "Our DFT code, r²SCAN single point, 15 runs (10 atoms): from 14 s (350 k-points, light settings) to 57 s (350 k-points, spin-polarised, light settings) on 4 vCPUs (Intel Xeon), summing to 7.3 min.", "Our DFT code, r²SCAN single point, 4 runs (20 atoms, spin-polarised, light settings): from 8 s (200 k-points) to 14 s (180 k-points) on 16 vCPUs (AMD EPYC), summing to 43 s.", "Our DFT code, r²SCAN relaxation (10 atoms, 288 k-points, 5 steps): 31 s on 4 vCPUs (Intel Xeon).", "Our DFT code, r²SCAN single point with band energies (10 atoms, 350 k-points, bands at 178 k-points): 8 s on 16 vCPUs (AMD EPYC).", "Together these used 45 vCPU-minutes."]}}